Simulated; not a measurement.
{"material": "Sn(100) on LaAlO₃(10−10) (rhombohedral perovskite structure)", "family": "metal films on oxides and halides", "design": {"metal": "Sn(100)", "substrate": "LaAlO3(10-10)"}, "interface": "Sn(100) on LaAlO₃(10−10) (rhombohedral perovskite structure)", "metal_structure": "β-tin", "model": "A clean film on a clean face, at 0 K. It is strained to a common cell with at least six of its atoms to a layer, and never to a smaller one or a multiple of that, even where the two lattices match, so it usually meets the face at many different sites. The work of adhesion is the work to part them, or twice the metal's surface energy if that is less. The contact angle follows from it by the Young–Dupré equation.", "method": "r²SCAN+rVV10 with PAW at 450 eV, in the DFT code. The learned potential PET-MAD searched for the face's reconstruction and the film's placing, and DFT relaxed the lowest that it found, with the ceramic's lower half held and the film's outer layers rigid. There is no dipole correction. Each material's crystal and surface energy, and an insulator's band edges, were calculated once beforehand, and aren't among this design's timed runs.", "check_against_measurements": {"summary": "The work of adhesion was compared with published wetting, mostly read at second hand (Harding 1970, Ogino 1973, Li 1992, Gladkikh 2015, and others). Nearly all is of liquid drops, whose works were divided by 0.78, the median ratio of the liquids' measured tensions to the calculated surface energies. On 46 pairs, changes were 0.73 J/m² off, against 0.84 for predicting none, but changes of substrate alone were no better than predicting none, and Fe, Co and Ni on silica came out about 1 J/m² too low. So the least change is supported only for a change of metal. A single contact angle, fitted to all pairs, does better, at 0.60. Pairs that reacted in the laboratory were left out, though some are allowed here, such as Ti on MgO. The angle was not scored, and the height and the barrier are unchecked. Three pairs that were found later, on Y₂O₃ and BaTiO₃, were missed by 0.4 to 0.6 J/m², and leave those figures nearly as they are. Only 16 of the listed crystals were compared, so the rest are unchecked, as are films of Sb, Bi and compounds.", "properties": {"work of adhesion": {"bar": "missed, with an error in a change of 0.73 J/m² where at most 0.45 was allowed, and 73% of signs right where 80% were needed", "least_change_taken_as_resolved": "0.8 J/m²"}}, "failed": {"a work of adhesion's change between two substrates": "an error in a change of 0.68 J/m², against a bar of 0.45 and 0.60 for predicting no change"}}, "known_limit": "The work to part is the strained film's, while the metal's surface energy is the unstrained one. The contact angle, the cap on the work of adhesion and any interface energy therefore mix the two, and may be biased where the strain changes the film's area by over 5%, as it does in this cell. The size of that bias wasn't calculated.", "work_of_adhesion_J_per_m2": 0.71, "work_to_part_J_per_m2": 0.71, "work_to_part_before_sides_relax_J_per_m2": 0.87, "work_to_part_by_PET_MAD_J_per_m2": 0.49, "given_back_as_sides_relax_J_per_m2": {"film": 0.06, "ceramic": 0.09}, "contact_angle_degrees": 78, "metal_surface_energy_J_per_m2": 0.59, "ceramic_surface_energy_mean_of_both_faces_J_per_m2": 1.86, "first_layer_above_highest_ceramic_atom_angstrom": 2.22, "first_layer_to_nearest_ceramic_atom": {"Sn–O": {"least_angstrom": 2.19, "mean_angstrom": 3.33, "film_atoms": 16, "film_atoms_near_the_least": 4, "near_means_within_angstrom": 0.35}, "Sn–La": {"least_angstrom": 3.37, "mean_angstrom": 4.13, "film_atoms": 16, "film_atoms_near_the_least": 4, "near_means_within_angstrom": 0.35}, "Sn–Al": {"least_angstrom": 3.64, "mean_angstrom": 4.26, "film_atoms": 16, "film_atoms_near_the_least": 8, "near_means_within_angstrom": 0.35}}, "in_the_top_angstrom_of_a_cell_of_the_bare_face": "2 O and 2 La", "area_angstrom2": 140.0, "film_principal_strains": [0.0044, -0.0587], "angle_as_laid_between_film_shortest_in_plane_bond_and_face_shortest_repeat_degrees": 45.5, "k_mesh": [3, 2, 1], "electron_barrier_with_HSE06_edges_eV": 1.27, "ceramic_HSE06_gap_on_its_mesh_eV": 5.29, "barrier_range_over_the_middle_atoms_eV": 0.29, "barrier_definition": "The bulk's HSE06 conduction edge, lined up on the electrostatic potential at the slab's middle atoms, less the slab's r²SCAN+rVV10 Fermi level. The range is the span of those atoms' line-ups. That span is between single sites of a thin, relaxed slab, and isn't the mean's error. In 173 test designs the innermost atoms alone moved the mean by at most about 0.25 eV.", "bulk_HSE06_and_r2SCAN_edges_seconds_on_16_CPUs": 36, "crystals": ["LaAlO₃ is indexed in R-3c, with a = 5.353 Å, c = 13.077 Å, as DFT relaxed it. It started from the Crystallography Open Database's entry 1521190, which PET-MAD relaxed first."], "structure_relaxed_by_PET_MAD": {"cell_angstrom": [[-4.056, 9.908, 0.0], [-12.102, -4.954, 0.0], [0.0, 0.0, 32.011]], "elements": ["O", "O", "O", "O", "O", "O", "La", "La", "La", "La", "Al", "Al", "Al", "Al", "O", "O", "O", "O", "O", "O", "O", "O", "O", "O", "O", "O", "La", "La", "La", "La", "Al", "Al", "Al", "Al", "O", "O", "O", "O", "O", "O", "O", "O", "O", "O", "O", "O", "La", "La", "La", "La", "Al", "Al", "Al", "Al", "O", "O", "O", "O", "O", "O", "O", "O", "O", "O", "O", "O", "La", "La", "La", "La", "Al", "Al", "Al", "Al", "O", "O", "O", "O", "O", "O", "O", "O", "O", "O", "O", "O", "La", "La", "La", "La", "Al", "Al", "Al", "Al", "O", "O", "O", "O", "O", "O", "O", "O", "O", "O", "O", "O", "La", "La", "La", "La", "Al", "Al", "Al", "Al", "O", "O", "O", "O", "O", "O", "Sn", "Sn", "Sn", "Sn", "Sn", "Sn", "Sn", "Sn", "Sn", "Sn", "Sn", "Sn", "Sn", "Sn", "Sn", "Sn", "Sn", "Sn", "Sn", "Sn", "Sn", "Sn", "Sn", "Sn", "Sn", "Sn", "Sn", "Sn", "Sn", "Sn", "Sn", "Sn", "Sn", "Sn", "Sn", "Sn", "Sn", "Sn", "Sn", "Sn", "Sn", "Sn", "Sn", "Sn", "Sn", "Sn", "Sn", "Sn", "Sn", "Sn", "Sn", "Sn", "Sn", "Sn", "Sn", "Sn", "Sn", "Sn", "Sn", "Sn", "Sn", "Sn", "Sn", "Sn"], "positions_angstrom": [[-9.143, -3.412, 5.501], [-11.171, 1.542, 5.501], [-4.887, 3.45, 5.5], [-6.915, 8.405, 5.5], [-2.165, 1.704, 6.619], [-4.193, 6.659, 6.619], [-11.232, 6.929, 6.414], [-9.204, 1.975, 6.414], [-1.154, -0.43, 6.414], [-3.182, 4.524, 6.414], [-4.099, -1.662, 6.667], [-6.127, 3.293, 6.667], [-14.195, 5.744, 6.666], [-12.167, 0.79, 6.666], [-8.427, -0.256, 6.62], [-10.455, 4.698, 6.62], [-12.676, -0.862, 6.94], [-14.704, 4.093, 6.94], [-5.618, -0.837, 6.94], [-7.646, 4.117, 6.94], [-6.52, 1.701, 7.312], [-8.548, 6.655, 7.312], [-11.534, -3.302, 7.31], [-13.562, 1.652, 7.31], [-11.018, 1.032, 8.05], [-13.046, 5.987, 8.05], [-4.028, 1.285, 8.011], [-6.056, 6.24, 8.011], [-10.05, -1.262, 8.011], [-12.078, 3.692, 8.011], [-1.026, 2.49, 7.869], [-3.054, 7.444, 7.869], [-7.066, -0.016, 7.87], [-9.094, 4.938, 7.87], [-3.108, -1.03, 8.05], [-5.136, 3.924, 8.05], [-7.554, -1.738, 8.636], [-9.582, 3.216, 8.636], [-2.582, 3.373, 8.636], [-4.61, 8.328, 8.636], [-1.46, 0.888, 8.992], [-3.488, 5.842, 8.992], [-8.498, 0.82, 8.993], [-10.526, 5.774, 8.993], [-5.961, 0.223, 9.473], [-7.989, 5.178, 9.473], [-11.146, -4.558, 9.594], [-13.174, 0.396, 9.594], [-9.148, 7.82, 9.595], [-7.12, 2.866, 9.595], [-12.11, 6.608, 9.596], [-10.082, 1.654, 9.596], [-2.006, -0.817, 9.596], [-4.034, 4.137, 9.596], [-12.173, -1.861, 9.473], [-14.201, 3.093, 9.473], [-4.518, 2.408, 10.194], [-6.546, 7.362, 10.194], [-9.612, -2.408, 10.194], [-11.64, 2.546, 10.194], [-10.579, 0.062, 10.482], [-12.608, 5.015, 10.483], [-3.478, -0.032, 10.484], [-5.505, 4.922, 10.484], [-2.975, 4.358, 11.172], [-5.003, 9.314, 11.172], [-8.003, -0.382, 11.018], [-10.033, 4.574, 11.018], [-1.95, 2.092, 11.018], [-3.978, 7.048, 11.017], [-5.053, 0.814, 11.062], [-7.081, 5.768, 11.061], [-11.111, -1.646, 11.06], [-13.139, 3.308, 11.062], [-7.144, -2.715, 11.172], [-9.173, 2.239, 11.172], [-11.652, -3.337, 11.686], [-13.679, 1.616, 11.687], [-6.625, 1.643, 11.686], [-8.655, 6.595, 11.685], [-5.546, -0.755, 11.981], [-7.574, 4.198, 11.977], [-12.563, -0.87, 11.976], [-14.593, 4.082, 11.978], [-10.044, -1.407, 12.679], [-12.074, 3.548, 12.681], [-3.059, -1.227, 12.597], [-5.087, 3.728, 12.596], [-13.149, 6.164, 12.596], [-11.121, 1.209, 12.596], [-16.132, 4.934, 12.772], [-14.104, -0.02, 12.768], [-6.047, -2.444, 12.773], [-8.075, 2.51, 12.768], [-4.124, 1.391, 12.68], [-6.153, 6.347, 12.678], [-8.6, 0.798, 13.392], [-10.635, 5.749, 13.394], [-1.558, 0.823, 13.398], [-3.583, 5.779, 13.395], [-2.427, 3.344, 13.662], [-4.461, 8.296, 13.661], [-7.475, -1.62, 13.664], [-9.501, 3.336, 13.663], [-6.708, 2.78, 14.021], [-8.731, 7.728, 14.02], [-12.007, -2.124, 14.219], [-14.035, 2.822, 14.22], [-6.032, 0.535, 14.221], [-8.059, 5.48, 14.217], [-8.97, -0.805, 14.008], [-10.999, 4.144, 14.012], [-2.938, 1.723, 14.01], [-4.967, 6.672, 14.009], [-10.911, -4.204, 14.019], [-12.941, 0.747, 14.021], [-3.965, 1.178, 15.291], [-5.98, 6.081, 15.279], [-10.109, -1.078, 15.28], [-12.123, 3.83, 15.288], [-21.266, 0.154, 17.427], [-14.56, 5.678, 17.632], [-15.213, 2.632, 17.427], [-20.591, 3.154, 17.637], [-26.262, 3.943, 17.404], [-20.167, 6.325, 17.412], [-21.597, -2.975, 17.671], [-15.523, -0.557, 17.669], [-18.092, 1.072, 17.404], [-23.832, 1.838, 17.693], [-24.177, -1.304, 17.41], [-17.762, 4.271, 17.698], [-23.174, 4.826, 17.425], [-17.128, 7.313, 17.43], [-22.794, 7.973, 17.591], [-16.769, 10.523, 17.588], [-18.616, -1.675, 20.536], [-24.185, -1.034, 20.69], [-12.566, 0.813, 20.536], [-18.13, 1.435, 20.684], [-23.682, 2.052, 20.602], [-17.628, 4.528, 20.603], [-23.197, 5.135, 20.402], [-17.144, 7.615, 20.406], [-21.229, -0.123, 20.406], [-14.7, 5.444, 20.568], [-15.18, 2.354, 20.407], [-20.749, 2.961, 20.572], [-26.297, 3.575, 20.683], [-20.245, 6.044, 20.686], [-25.824, 6.674, 20.581], [-19.771, 9.143, 20.583], [-21.14, 0.414, 23.578], [-14.59, 5.987, 23.578], [-15.089, 2.891, 23.578], [-20.641, 3.51, 23.578], [-26.194, 4.129, 23.578], [-20.142, 6.606, 23.578], [-21.639, -2.683, 23.578], [-15.588, -0.206, 23.578], [-18.239, 0.878, 23.578], [-23.791, 1.498, 23.578], [-24.29, -1.599, 23.578], [-17.74, 3.975, 23.578], [-23.293, 4.594, 23.578], [-17.241, 7.071, 23.578], [-22.794, 7.69, 23.578], [-16.742, 10.167, 23.578], [-18.613, -1.444, 26.511], [-24.166, -0.825, 26.511], [-12.562, 1.033, 26.511], [-18.114, 1.652, 26.511], [-23.667, 2.272, 26.511], [-17.615, 4.749, 26.511], [-23.168, 5.368, 26.511], [-17.117, 7.845, 26.511], [-21.264, -0.36, 26.511], [-14.714, 5.213, 26.511], [-15.213, 2.117, 26.511], [-20.766, 2.736, 26.511], [-26.318, 3.355, 26.511], [-20.267, 5.832, 26.511], [-25.819, 6.452, 26.511], [-19.768, 8.929, 26.511]]}, "structure_relaxed_by_DFT": {"cell_angstrom": [[-4.056, 9.908, 0.0], [-12.102, -4.954, 0.0], [0.0, 0.0, 32.011]], "elements": ["O", "O", "O", "O", "O", "O", "La", "La", "La", "La", "Al", "Al", "Al", "Al", "O", "O", "O", "O", "O", "O", "O", "O", "O", "O", "O", "O", "La", "La", "La", "La", "Al", "Al", "Al", "Al", "O", "O", "O", "O", "O", "O", "O", "O", "O", "O", "O", "O", "La", "La", "La", "La", "Al", "Al", "Al", "Al", "O", "O", "O", "O", "O", "O", "O", "O", "O", "O", "O", "O", "La", "La", "La", "La", "Al", "Al", "Al", "Al", "O", "O", "O", "O", "O", "O", "O", "O", "O", "O", "O", "O", "La", "La", "La", "La", "Al", "Al", "Al", "Al", "O", "O", "O", "O", "O", "O", "O", "O", "O", "O", "O", "O", "La", "La", "La", "La", "Al", "Al", "Al", "Al", "O", "O", "O", "O", "O", "O", "Sn", "Sn", "Sn", "Sn", "Sn", "Sn", "Sn", "Sn", "Sn", "Sn", "Sn", "Sn", "Sn", "Sn", "Sn", "Sn", "Sn", "Sn", "Sn", "Sn", "Sn", "Sn", "Sn", "Sn", "Sn", "Sn", "Sn", "Sn", "Sn", "Sn", "Sn", "Sn", "Sn", "Sn", "Sn", "Sn", "Sn", "Sn", "Sn", "Sn", "Sn", "Sn", "Sn", "Sn", "Sn", "Sn", "Sn", "Sn", "Sn", "Sn", "Sn", "Sn", "Sn", "Sn", "Sn", "Sn", "Sn", "Sn", "Sn", "Sn", "Sn", "Sn", "Sn", "Sn"], "positions_angstrom": [[-9.143, -3.412, 5.501], [-11.171, 1.542, 5.501], [-4.887, 3.45, 5.5], [-6.915, 8.405, 5.5], [-2.165, 1.704, 6.619], [-4.193, 6.659, 6.619], [-11.232, 6.929, 6.414], [-9.204, 1.975, 6.414], [-1.154, -0.43, 6.414], [-3.182, 4.524, 6.414], [-4.099, -1.662, 6.667], [-6.127, 3.293, 6.667], [-14.195, 5.744, 6.666], [-12.167, 0.79, 6.666], [-8.427, -0.256, 6.62], [-10.455, 4.698, 6.62], [-12.676, -0.862, 6.94], [-14.704, 4.093, 6.94], [-5.618, -0.837, 6.94], [-7.646, 4.117, 6.94], [-6.52, 1.701, 7.312], [-8.548, 6.655, 7.312], [-11.534, -3.302, 7.31], [-13.562, 1.652, 7.31], [-11.018, 1.032, 8.05], [-13.046, 5.987, 8.05], [-4.028, 1.285, 8.011], [-6.056, 6.24, 8.011], [-10.05, -1.262, 8.011], [-12.078, 3.692, 8.011], [-1.026, 2.49, 7.869], [-3.054, 7.444, 7.869], [-7.066, -0.016, 7.87], [-9.094, 4.938, 7.87], [-3.108, -1.03, 8.05], [-5.136, 3.924, 8.05], [-7.554, -1.738, 8.636], [-9.582, 3.216, 8.636], [-2.582, 3.373, 8.636], [-4.61, 8.328, 8.636], [-1.46, 0.888, 8.992], [-3.488, 5.842, 8.992], [-8.498, 0.82, 8.993], [-10.526, 5.774, 8.993], [-5.961, 0.223, 9.473], [-7.989, 5.178, 9.473], [-11.146, -4.558, 9.594], [-13.174, 0.396, 9.594], [-9.148, 7.82, 9.595], [-7.12, 2.866, 9.595], [-12.11, 6.608, 9.596], [-10.082, 1.654, 9.596], [-2.006, -0.817, 9.596], [-4.034, 4.137, 9.596], [-12.173, -1.861, 9.473], [-14.201, 3.093, 9.473], [-4.518, 2.408, 10.194], [-6.546, 7.362, 10.194], [-9.612, -2.408, 10.194], [-11.64, 2.546, 10.194], [-10.583, 0.067, 10.489], [-12.611, 5.021, 10.489], [-3.476, -0.037, 10.489], [-5.504, 4.917, 10.489], [-2.97, 4.357, 11.163], [-4.997, 9.312, 11.161], [-8.015, -0.39, 11.052], [-10.045, 4.566, 11.053], [-1.965, 2.088, 11.052], [-3.993, 7.045, 11.051], [-5.055, 0.816, 11.067], [-7.082, 5.77, 11.066], [-11.111, -1.648, 11.066], [-13.139, 3.306, 11.067], [-7.141, -2.71, 11.162], [-9.17, 2.244, 11.163], [-11.656, -3.351, 11.663], [-13.683, 1.603, 11.664], [-6.635, 1.65, 11.664], [-8.664, 6.603, 11.664], [-5.558, -0.753, 11.972], [-7.586, 4.2, 11.971], [-12.57, -0.881, 11.97], [-14.597, 4.073, 11.973], [-10.036, -1.411, 12.666], [-12.064, 3.542, 12.669], [-3.05, -1.22, 12.632], [-5.078, 3.737, 12.633], [-13.137, 6.162, 12.633], [-11.107, 1.207, 12.633], [-16.129, 4.943, 12.759], [-14.1, -0.012, 12.756], [-6.039, -2.446, 12.759], [-8.067, 2.508, 12.757], [-4.123, 1.399, 12.669], [-6.149, 6.354, 12.665], [-8.603, 0.788, 13.369], [-10.635, 5.74, 13.368], [-1.564, 0.835, 13.37], [-3.588, 5.79, 13.372], [-2.465, 3.348, 13.634], [-4.495, 8.302, 13.63], [-7.492, -1.64, 13.634], [-9.518, 3.316, 13.637], [-6.709, 2.782, 14.006], [-8.734, 7.734, 14.005], [-12.014, -2.107, 14.24], [-14.039, 2.84, 14.241], [-6.021, 0.518, 14.242], [-8.049, 5.466, 14.239], [-8.972, -0.81, 14.012], [-11.0, 4.142, 14.017], [-2.944, 1.721, 14.016], [-4.971, 6.675, 14.013], [-10.914, -4.202, 14.006], [-12.94, 0.745, 14.005], [-3.968, 1.127, 15.268], [-5.99, 6.061, 15.256], [-10.134, -1.074, 15.255], [-12.156, 3.863, 15.264], [-21.374, 0.152, 17.361], [-14.569, 5.642, 17.598], [-15.317, 2.623, 17.354], [-20.61, 3.145, 17.595], [-26.321, 3.932, 17.445], [-20.241, 6.322, 17.452], [-21.599, -2.995, 17.516], [-15.524, -0.576, 17.518], [-18.129, 1.053, 17.444], [-23.878, 1.828, 17.624], [-24.218, -1.341, 17.449], [-17.814, 4.278, 17.624], [-23.271, 4.765, 17.359], [-17.219, 7.235, 17.363], [-22.83, 7.992, 17.518], [-16.8, 10.519, 17.516], [-18.647, -1.709, 20.463], [-24.177, -1.1, 20.616], [-12.597, 0.771, 20.462], [-18.124, 1.369, 20.617], [-23.726, 2.006, 20.532], [-17.669, 4.472, 20.532], [-23.18, 5.076, 20.313], [-17.125, 7.551, 20.317], [-21.245, -0.079, 20.316], [-14.688, 5.461, 20.519], [-15.196, 2.396, 20.312], [-20.736, 2.979, 20.517], [-26.317, 3.624, 20.616], [-20.264, 6.09, 20.616], [-25.786, 6.71, 20.464], [-19.731, 9.179, 20.466], [-21.141, 0.408, 23.51], [-14.591, 5.982, 23.51], [-15.09, 2.886, 23.51], [-20.642, 3.505, 23.51], [-26.195, 4.124, 23.51], [-20.144, 6.601, 23.51], [-21.64, -2.688, 23.51], [-15.589, -0.211, 23.51], [-18.24, 0.873, 23.51], [-23.793, 1.492, 23.51], [-24.292, -1.604, 23.51], [-17.742, 3.969, 23.51], [-23.294, 4.589, 23.51], [-17.243, 7.066, 23.51], [-22.795, 7.685, 23.51], [-16.744, 10.162, 23.51], [-18.614, -1.449, 26.444], [-24.167, -0.83, 26.444], [-12.563, 1.028, 26.444], [-18.116, 1.647, 26.444], [-23.668, 2.266, 26.444], [-17.617, 4.743, 26.444], [-23.169, 5.363, 26.444], [-17.118, 7.84, 26.444], [-21.266, -0.366, 26.444], [-14.716, 5.208, 26.444], [-15.215, 2.112, 26.444], [-20.767, 2.731, 26.444], [-26.32, 3.35, 26.444], [-20.268, 5.827, 26.444], [-25.821, 6.446, 26.444], [-19.77, 8.924, 26.444]]}, "run_times": ["search of a film's placings with PET-MAD (184 atoms): 134 s on 16 vCPUs (Intel Xeon).", "r²SCAN+rVV10 relaxation of a slab, 5 runs (64 to 184 atoms): 53 to 496 s each on 16 vCPUs (AMD EPYC).", "r²SCAN+rVV10 levels of a slab (184 atoms): 190 s on 16 vCPUs (AMD EPYC)."]}